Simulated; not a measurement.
{"formula": "Pb2(VO)3(SeO3)5", "space_group": "Pnma", "property": "a calculation that gave no result", "of": "relaxed structure and ground state", "method": {"name": "HSEsol", "program": "dft", "in_general": "The crystal is relaxed with density functional theory in a plane-wave PAW code, using HSEsol, a hybrid of PBEsol with a quarter of exact exchange at short range, with spin. DFT starts from a learned potential's guess (PET-MAD or PET-OMat) where that lies near the starting structure, and from the starting structure too where the guess goes far. A few collinear magnetic orders are tried wherever a moment survives, and the relaxation keeps the starting symmetry unless such an order lowers it. All this is at 0 K, for perfectly ordered crystals, without zero-point energy, spin–orbit coupling, a Hubbard U or long-range dispersion forces. Here r²SCAN relaxes each crystal first and searches its magnetic orders. HSEsol then relaxes it again on a coarser k-mesh, and its energy is corrected to the usual mesh by the change that r²SCAN shows between the two. In HSE06, where we tested it, that leaves an error of about 2 meV per atom in an insulator, and up to 20 in a metal. Where both functionals give a crystal no moments and a gap of over 0.15 eV, and r²SCAN shows that the coarser mesh displaces its structure, that is corrected in the same way."}, "notes": ["Its times may leave out other runs that it had begun."], "structure": {"relaxed_in": null, "starting_structure": "a measured one from the Crystallography Open Database", "before_relaxation": {"space_group": "Pnma", "cell": {"a": 17.013, "b": 10.71, "c": 9.059}, "sites": [["Pb", "4c", 0.1918, 0.25, 0.1327], ["Pb", "4c", 0.2823, 0.25, 0.644], ["V", "4c", 0.4787, 0.25, 0.5202], ["V", "8d", 0.1573, 0.5075, 0.4729], ["Se", "4c", 0.0622, 0.25, 0.6052], ["Se", "8d", 0.0455, 0.0188, 0.1835], ["Se", "8d", 0.1869, 0.519, 0.8268], ["O", "4c", 0.0421, 0.25, 0.7823], ["O", "4c", 0.4294, 0.25, 0.3704], ["O", "8d", 0.058, 0.1164, 0.0352], ["O", "8d", 0.0869, 0.605, 0.4687], ["O", "8d", 0.0887, 0.6137, 0.1181], ["O", "8d", 0.1191, 0.0821, 0.2867], ["O", "8d", 0.1292, 0.1309, 0.6037], ["O", "8d", 0.2156, 0.5633, 0.6531], ["O", "8d", 0.2422, 0.6227, 0.9207], ["O", "8d", 0.2488, 0.6019, 0.3646]]}}, "notes_on_the_results": {"notes": ["It was stopped before it finished."]}, "run_times": {"this_calculation": ["The learned potential PET-OMat, first guess at the structure, which DFT may not use (112 atoms): 21 s on 4 vCPUs (AMD EPYC).", "r²SCAN single point, 50 runs (112 atoms): from 25 s (4 k-points, spin-polarised, light settings) to 19 min (24 k-points, spin-polarised) on 16 vCPUs, summing to 91 min.", "r²SCAN relaxation (112 atoms, 8 k-points, spin-polarised, 9 steps): 8.0 min on 16 vCPUs (Intel Xeon).", "HSEsol single point, 4 runs (112 atoms, 2 k-points, spin-polarised): 1.7 to 2.9 h each on 32 vCPUs, summing to 8.3 h.", "PBEsol+U single point, 2 runs (112 atoms, 2 k-points, spin-polarised): 23 to 26 s each on 16 vCPUs.", "PBEsol+U single point, 2 runs (112 atoms, 2 k-points, spin-polarised): 64 to 76 s each on 4 vCPUs (AMD EPYC).", "PBEsol+U search for the lowest filling of the orbitals (112 atoms, 2 k-points, spin-polarised, light settings): 1.9 min on 16 vCPUs (Intel Xeon).", "PBEsol+U search for the lowest filling of the orbitals (112 atoms, 2 k-points, spin-polarised, light settings): 8.2 min on 4 vCPUs (AMD EPYC).", "HSEsol relaxation, unfinished, 2 runs (112 atoms, 2 k-points, spin-polarised): 10 h each on 32 vCPUs (Intel Xeon).", "Together these used 933 vCPU-hours."]}}